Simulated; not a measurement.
{"formula": "C15H14CoN2O4", "space_group": "P-1", "property": "band gap", "method": {"name": "HSE06, without phonons or spin–orbit coupling", "program": "dft", "known_error": "In our tests on 44 magnetic insulators of 3d metals, HSE06 missed the measured gap, mostly an edge of absorption, by 0.7 eV on average, and was usually too wide."}, "notes": ["Whether the gap is direct is judged in the zone of the magnetic cell, which is twice as large as the crystal's primitive cell and folds its bands.", "Excitations within a partly filled d shell can absorb light far below this gap.", "The remaining notes are on the crystal's structure and ground state.", "r²SCAN+rVV10 can choose the wrong magnetic order, or give one to a crystal that really has none."], "structure": {"cell": {"a": 8.603, "b": 8.708, "c": 9.663, "alpha": 95.5, "beta": 103.76, "gamma": 102.51}, "sites": [["N", "2i", 0.1788, 0.1568, 0.3337], ["N", "2i", 0.1965, 0.8342, 0.0329], ["H", "2i", 0.0096, 0.3195, 0.6844], ["H", "2i", 0.051, 0.9508, 0.3826], ["H", "2i", 0.0655, 0.6234, 0.0759], ["H", "2i", 0.1486, 0.504, 0.5356], ["H", "2i", 0.1712, 0.2603, 0.6299], ["H", "2i", 0.2298, 0.4588, 0.925], ["H", "2i", 0.2645, 0.9418, 0.5983], ["H", "2i", 0.2651, 0.6155, 0.2965], ["H", "2i", 0.3257, 0.5595, 0.682], ["H", "2i", 0.3281, 0.3601, 0.2996], ["H", "2i", 0.3619, 0.3548, 0.8666], ["H", "2i", 0.3514, 0.0395, 0.0084], ["H", "2i", 0.4318, 0.9466, 0.7722], ["H", "2i", 0.442, 0.6262, 0.4861], ["Co", "2i", 0.014, 0.8409, 0.8458], ["C", "2i", 0.1192, 0.636, 0.7193], ["C", "2i", 0.1432, 0.3508, 0.6991], ["C", "2i", 0.1598, 0.2089, 0.9205], ["C", "2i", 0.1658, 0.0419, 0.4161], ["C", "2i", 0.178, 0.7178, 0.1134], ["C", "2i", 0.1915, 0.5129, 0.6533], ["C", "2i", 0.2313, 0.3519, 0.8566], ["C", "2i", 0.288, 0.0379, 0.537], ["C", "2i", 0.2937, 0.7142, 0.2392], ["C", "2i", 0.32, 0.2714, 0.3708], ["C", "2i", 0.337, 0.9491, 0.0768], ["C", "2i", 0.4335, 0.1595, 0.5793], ["C", "2i", 0.4385, 0.8365, 0.2875], ["C", "2i", 0.4481, 0.2771, 0.4907], ["C", "2i", 0.4589, 0.9555, 0.201], ["O", "2i", -0.0107, 0.5936, 0.76], ["O", "2i", 0.1058, 0.0759, 0.8402], ["O", "2i", 0.1613, 0.2326, 0.052], ["O", "2i", 0.1893, 0.7824, 0.7339]], "relaxed_in": "r²SCAN+rVV10", "starting_structure": "a measured one from the Crystallography Open Database"}, "values": {"band_gap_eV": 3.06, "gap_type": "direct", "least_direct_gap_eV": 3.06}, "ground_state": {"method": "r²SCAN+rVV10", "program": "dft", "energy_above_hull_meV_per_atom": 168, "band_gap_eV": 1.4, "magnetic_order": "antiferromagnetic"}, "run_times": {"this_property": ["HSE06 single point with band energies (144 atoms, 4 k-points, bands at 3 k-points, spin-polarised): 2.5 min on 32 vCPUs (AMD EPYC)."]}}